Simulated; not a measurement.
{"formula": "VMoRu2", "space_group": "P4/mmm", "property": "plasma frequency and Fermi velocity", "method": {"name": "r²SCAN", "program": "The DFT code and BoltzTraP2 26.3.1", "known_error": "In our tests on 28 metals, its plasma frequencies missed the measured ones by 13% in the median and were mostly too high, most of all in the magnets Fe and FeSn, at 1.7 and 2.6 times the measured."}, "notes": ["BoltzTraP2 interpolated the bands from 2100 irreducible k-points. The sums over the Fermi surface are at 300 K, without spin–orbit coupling. The plasma frequency is Drude's, unscreened. All electrons are taken to have one mean free path λ, which isn't calculated. Correlations that make electrons heavier are left out."], "values": {"plasma_frequency_eV": 5.02, "rms_fermi_velocity_1e5_m_per_s": 5.05, "resistivity_times_mean_free_path_1e-16_ohm_m2": 11.3, "lowest_plasma_frequency_eV": 3.57, "highest_plasma_frequency_eV": 5.61, "resistivity_times_mean_free_path_along_best_axis_1e-16_ohm_m2": 9.24, "resistivity_times_mean_free_path_along_worst_axis_1e-16_ohm_m2": 20.1}, "structure": {"cell": {"a": 2.875, "c": 6.796}, "sites": [["V", "1a", 0, 0, 0], ["Mo", "1b", 0, 0, 0.5], ["Ru", "2h", 0.5, 0.5, 0.2182]], "relaxed_in": "r²SCAN", "starting_structure": "a calculated one from the Alexandria database"}, "ground_state": {"method": "r²SCAN", "program": "dft", "energy_above_hull_meV_per_atom": 80, "magnetic_order": "none"}, "notes_on_the_results": {"notes": ["The plasma frequency is 5.61 eV in the ab plane and 3.57 along c, with a root mean square of 5.02. On their own k-mesh, these sums have 0.53 states per eV and atom at the Fermi level.", "The resistivity times λ is 9.24 × 10⁻¹⁶ Ω m² in the ab plane and 20.1 along c, with a harmonic mean of 11.3."]}, "run_times": {"this_property": ["r²SCAN single point with band energies, 6 runs (4 atoms, 768 k-points): from 7 s (bands at 135 k-points) to 23 s (bands at 320 k-points) on 4 vCPUs, summing to 68 s.", "r²SCAN single point with band energies (4 atoms, 768 k-points, bands at 2,100 k-points): 11 s on 16 vCPUs (Intel Xeon).", "BoltzTraP2, band interpolation and Boltzmann transport, 4 runs (4 atoms, 7 bands): from 15 s (135 irreducible k-points) to 43 s (2,100 irreducible k-points) on 4 vCPUs (AMD EPYC), summing to 91 s.", "Together these used 14 vCPU-minutes."]}}